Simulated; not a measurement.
{"formula": "Ba2Au4InSi3", "space_group": "P-4m2", "property": "orbital make-up of the electronic states", "method": {"name": "r²SCAN, with Löwdin's projections of the states", "program": "our DFT code", "known_error": "In our tests on 61 crystals, our DFT code and VASP agreed within 0.05 eV on a centre and 1 point on a share nine times in ten, but another choice of orbitals often changes a share by 10 to 60% of itself, and typically moves a centre by 0.1 eV, or by 0.3 for an early metal's d and 0.7 for a metal's p."}, "notes": ["Our DFT code projects the states on free atoms' orbitals, made orthogonal by Löwdin's method, and our own script averages over energy, so counts and shares are approximate.", "A shell's centre is the mean energy of the middle 80% of its filled states, over all its element's atoms, and its marks are the means around their 10% and 90% points. Its count includes its share of the bonds, so a formally empty shell has one too.", "Energies are from the Fermi level, and states are counted down to −12 eV, or −17 for Ba 5p, In 5s, In 5p and Si 3p. A shell may have gaps between its marks, so its centre is a mean and needn't be a level. Weight in a distant band can pull a mark far out, and the centre too.", "Densities of states are of both spins, and are converged to about 5%, except beside narrow peaks and in dips. Those at the Fermi level are averaged over about 0.1 eV, so beside a steep edge they take in its tail.", "The rest of the states lies in shells that aren't named, such as most elements' outer s, or in no orbital, as between the atoms. Most metals' empty p shells aren't projected on, so their neighbours' counts and shares take in part of that weight.", "The empty d shell of Ba is projected on for the shares, and not for the counts.", "The d shell of Ba is wide enough to take in part of the neighbours' states, so its weight at the Fermi level can be too high.", "These states are calculated without spin–orbit coupling, which would split Au 5d, Ba 5p and In 5p."], "values": {"filled_shells": {"Ba 5p": {"electrons_per_atom": 6.0, "centre_eV": -13.29, "lower_mark_eV": -13.5, "upper_mark_eV": -12.0}, "Au 5d": {"electrons_per_atom": 9.6, "centre_eV": -5.06, "lower_mark_eV": -6.2, "upper_mark_eV": -3.6}, "In 5s": {"electrons_per_atom": 1.4, "centre_eV": -5.52, "lower_mark_eV": -8.7, "upper_mark_eV": -1.5}, "In 5p": {"electrons_per_atom": 2.3, "centre_eV": -3.31, "lower_mark_eV": -9.1, "upper_mark_eV": -0.3}, "Si 3p": {"electrons_per_atom": 3.2, "centre_eV": -3.03, "lower_mark_eV": -6.5, "upper_mark_eV": -0.4}}, "states_at_the_fermi_level_per_eV_per_atom": 0.42, "mean_states_per_eV_per_atom_in_ranges_from_the_fermi_level": {"−1.5 to 0 eV": 0.47, "−0.3 to 0 eV": 0.47, "0 to 0.3 eV": 0.4, "0 to 1.5 eV": 0.33}, "shares_at_the_fermi_level_percent": {"Si 3p": 37, "Ba 5d": 23, "Au 5d": 12, "In 5p": 11, "In 5s": 2, "the rest": 14}, "states_at_the_fermi_level_per_eV_per_atom_of_its_element": {"Ba 5d": 0.48, "Au 5d": 0.12, "In 5s": 0.09, "In 5p": 0.48, "Si 3p": 0.53}}, "structure": {"cell": {"a": 4.567, "c": 10.757}, "sites": [["Ba", "2g", 0, 0.5, 0.2419], ["Au", "1a", 0, 0, 0], ["Au", "1b", 0.5, 0.5, 0], ["Au", "2g", 0, 0.5, 0.6436], ["In", "1c", 0.5, 0.5, 0.5], ["Si", "1d", 0, 0, 0.5], ["Si", "2g", 0, 0.5, 0.8803]], "relaxed_in": "r²SCAN", "starting_structure": "a calculated one from the Alexandria database"}, "ground_state": {"method": "r²SCAN", "program": "our DFT code", "energy_above_hull_meV_per_atom": 61, "magnetic_order": "none"}, "notes_on_the_results": {"notes": ["Within 1.5 eV of the Fermi level the density of states, per eV and atom and averaged over about 0.1 eV, is highest (0.59) at −0.90 eV. It stays above half of that from −2.73 to +1.03 eV, which reaches beyond those 1.5 eV. Within 1.5 eV of the Fermi level it is lowest (0.099) at the upper end of that range."]}, "run_times": {"this_property": ["Our DFT code, r²SCAN single point with density of states, 2 runs (10 atoms, 256 k-points, 1,350-point k-mesh for the density of states): 30 to 35 s each on 16 vCPUs (AMD EPYC).", "Of these, the runs added for the analysis of the shells (methods run: r²SCAN) used 9.3 vCPU-minutes.", "Of these, the runs added for the analysis of the Fermi level (methods run: r²SCAN) used 8.0 vCPU-minutes.", "A calculation may also rest on runs that weren't added for it."]}}